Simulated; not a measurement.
{"material": "amorphous SiO₂/largely crystalline HfO₂ with an oxide layer of 50% Ce and 50% Y", "family": "dipole layers between amorphous silica and largely crystalline hafnia", "design": {"dopant": "Y", "codopant": "Ce", "share": 50}, "added_cations_1e14_per_cm2": {"Ce": 3.63, "Y": 3.63}, "method": "Learned potentials made this structure. NEP89 quenched the two films, and PET-MAD relaxed them, and then, with every mass set to 25 u, melted the middle of the stack at 5000 K, held it at 3200 K for 4.5 ps, cooled it to 1400 K in 9 ps and then to 100 K, and relaxed it. r²SCAN at 500 eV (PAW, Γ point, dipole correction) then relaxed it for up to 12 steps, towards 0.12 eV/Å. Atoms tagged 0 stayed where the potentials put them, and those tagged 2 moved as one body. The undoped stacks' and crystalline oxides' values were calculated beforehand in the DFT code, with the same PAW files. A threshold shift is the vacuum step of a blank, which is the same stack with a layer of HfO₂, less this stack's.", "check_against_measurements": "This method missed its check: for six elements, differences between mean shifts were 0.32 V off, where 0.25 was allowed and predicting no change gives 0.44. That supports a large change's direction, and not its size. The other quantities are unchecked. No measured shift was compared for Ce. Measured with Y alone, in other stacks: −0.14 V for 0.1 nm of its oxide, and −0.22 V for 0.7 nm (Zheng et al., IEEE Transactions on Electron Devices, 2022).", "limits": "There is no silicon channel, gate metal or fixed charge, and the layer was put at the interface by hand. The potentials have no explicit long-range electrostatics. PET-MAD's energies favour large dipoles more than r²SCAN's do, so it probably exaggerates differences between layers. The slab's free faces can set its gap. The melt's height is fixed by an assumed volume for each oxide, which the added thickness mostly repeats.", "note": "This is one small glass. Its step scatters from glass to glass by 0.6 to 1.2 V, depending on the layer, so only the mean of many is a prediction. A state's shares are as the DFT code divides it among the atoms, and another division would give other shares.", "zero_of_the_shifts": "The blank only adds HfO₂ to HfO₂, which should shift nothing, yet its vacuum step lies 0.26 ± 0.05 V from that of the stack with no layer, for an unknown cause. So the zero of these shifts is unsure by about that much, and those from the blank were mostly more negative than the measured ones.", "threshold_shift_of_all_cells_V": {"mean": -0.413, "standard_error": 0.062, "cells": 125, "mean_from_the_stack_with_no_layer": -0.145}, "r2SCAN": {"vacuum_step_hafnia_less_silica_eV": -0.006, "slab_gap_eV": 1.052, "highest_filled_state_shares": {"O": 0.96, "Si": 0.0, "Hf": 0.04, "Ce": 0.0, "Y": 0.0}, "lowest_empty_state_shares": {"O": 0.03, "Si": 0.0, "Hf": 0.0, "Ce": 0.97, "Y": 0.0}, "threshold_shift_V": -1.824, "largest_force_left_eV_per_angstrom": 0.098, "dopants": {"Ce": {"effective_coordination_number": 4.62, "oxygen_bond_angstrom": 2.202, "share_of_its_oxygens_on_Si": 0.37, "share_of_its_oxygens_on_Hf": 0.58}, "Y": {"effective_coordination_number": 5.82, "oxygen_bond_angstrom": 2.331, "share_of_its_oxygens_on_Si": 0.26, "share_of_its_oxygens_on_Hf": 0.74}}, "Si_O_Si_bridges": 42, "oxygens_on_one_Si": 12, "O_O_bonds": 0}, "structure_from_the_learned_potentials": {"cell_angstrom": [10.5, 10.5, 29.0], "elements": "O O Si O O Si O O O O Si Si O Si O O Si Si Si O Si O O O Si Si O O O O Si Si O O O O Si O O O O O Si O Si Si O Si O O O O Si O O O O O O O O Si O Si Si Si O O Si O O O O O Hf O O O O O O Hf Hf Hf Hf O Hf Hf O O O O O O O Hf O Hf O O O O O O Hf O Hf Hf O O Hf O Hf O O O O O Hf Hf Hf O O Hf O O O Hf O O O Hf Hf O O Hf O O O O Hf Hf O O Ce Ce O Y Ce O O Y Y O O O O Ce Y O O O O O O O", "tags": "1001110011011110011100101001010001101000000101000011000101100111111101012112212121111221111122222121122112221122212211111111222211122122121122221111111111111111111111", "positions_angstrom": [[0.51, 8.283, 10.067], [4.109, 6.675, 7.216], [1.584, 4.051, 7.739], [2.783, 4.244, 17.924], [6.663, 6.084, 11.003], [2.538, 5.115, 10.635], [2.352, 7.379, 5.463], [8.678, 5.124, 7.356], [3.637, 2.058, 9.924], [8.823, 3.462, 9.427], [1.629, 8.667, 6.184], [8.087, 5.739, 11.815], [0.538, 8.2, 12.694], [1.888, 8.846, 9.372], [9.207, 9.861, 11.852], [1.655, 8.47, 7.81], [7.398, 9.168, 8.272], [7.83, 10.425, 11.203], [10.237, 1.897, 13.081], [4.456, 1.953, 12.55], [3.836, 0.393, 6.041], [2.869, 3.189, 7.271], [4.038, 5.828, 10.383], [0.127, 3.354, 7.575], [6.971, 0.148, 16.805], [7.943, 5.652, 5.992], [7.91, 9.407, 5.172], [2.144, 10.46, 9.406], [6.96, 10.434, 7.352], [3.084, 8.205, 10.232], [5.672, 6.67, 7.636], [6.789, 10.482, 5.732], [5.194, 10.15, 5.491], [0.649, 2.957, 13.89], [7.825, 1.525, 10.859], [5.534, 3.272, 6.398], [0.356, 7.288, 11.319], [0.074, 8.82, 5.696], [6.182, 8.06, 8.332], [6.534, 6.389, 6.305], [7.602, 4.289, 5.12], [2.514, 9.981, 5.789], [3.943, 3.288, 6.042], [4.785, 10.236, 9.983], [9.007, 8.393, 5.898], [10.235, 9.615, 13.081], [3.984, 0.674, 7.647], [2.973, 6.073, 6.21], [8.116, 2.613, 7.023], [3.692, 1.853, 5.287], [9.092, 4.276, 15.966], [1.84, 4.51, 9.307], [9.042, 3.619, 7.871], [3.614, 4.779, 5.388], [7.008, 1.477, 5.087], [2.968, 3.905, 11.625], [8.846, 6.849, 5.345], [4.734, 0.478, 14.729], [9.396, 6.542, 11.248], [8.65, 8.45, 7.496], [5.913, 5.393, 8.604], [3.647, 0.599, 9.231], [10.206, 2.381, 11.496], [8.782, 2.835, 10.898], [4.15, 2.821, 11.256], [5.534, 5.19, 10.169], [7.933, 6.08, 13.364], [5.482, 3.692, 10.748], [7.038, 2.917, 5.857], [7.668, 9.566, 9.807], [1.665, 5.462, 6.961], [0.675, 0.492, 13.114], [0.45, 5.984, 23.907], [1.692, 9.342, 19.5], [8.894, 4.26, 19.605], [8.091, 7.725, 21.898], [5.37, 0.73, 22.093], [2.44, 9.748, 15.373], [8.135, 2.473, 23.852], [4.295, 9.527, 20.255], [0.445, 2.484, 23.912], [7.337, 3.579, 16.543], [0.528, 2.702, 17.843], [1.702, 10.155, 17.298], [8.752, 8.465, 16.076], [0.443, 9.487, 23.913], [6.843, 4.224, 23.479], [3.351, 7.835, 19.411], [6.698, 3.638, 14.586], [3.673, 3.369, 15.042], [3.201, 0.663, 18.308], [1.602, 6.651, 19.326], [8.091, 4.222, 21.894], [8.135, 9.47, 23.858], [5.37, 4.23, 22.089], [1.593, 7.735, 23.484], [0.12, 0.732, 22.096], [2.127, 0.89, 20.007], [2.841, 7.741, 21.897], [0.155, 4.536, 18.695], [6.886, 1.276, 19.308], [8.091, 0.722, 21.9], [5.37, 7.733, 22.092], [1.529, 2.746, 19.707], [5.054, 0.633, 19.341], [0.118, 7.734, 22.097], [4.255, 2.48, 22.379], [6.841, 7.725, 23.482], [4.04, 2.08, 20.251], [5.092, 7.699, 13.037], [1.591, 0.734, 23.487], [8.14, 5.969, 23.853], [9.506, 2.479, 22.381], [9.396, 2.465, 20.349], [5.694, 2.478, 23.907], [2.886, 9.486, 23.857], [8.42, 7.462, 17.921], [8.986, 2.578, 17.901], [2.233, 4.746, 19.744], [8.78, 0.808, 19.374], [6.624, 6.514, 17.715], [0.38, 0.811, 18.625], [5.59, 10.177, 17.525], [3.44, 4.867, 16.166], [2.842, 4.233, 21.893], [2.891, 5.985, 23.848], [2.888, 2.488, 23.855], [9.508, 5.979, 22.38], [6.883, 7.28, 15.85], [7.071, 9.767, 15.44], [5.677, 4.995, 16.54], [9.504, 9.482, 22.384], [6.84, 0.725, 23.484], [3.84, 5.94, 20.214], [5.698, 5.978, 23.903], [4.258, 5.981, 22.375], [7.364, 4.7, 18.397], [0.12, 4.229, 22.095], [9.37, 9.568, 20.227], [1.45, 1.613, 16.387], [1.596, 4.232, 23.482], [4.254, 9.482, 22.382], [5.693, 9.478, 23.91], [2.841, 0.739, 21.9], [5.039, 8.539, 11.242], [10.253, 7.835, 19.306], [0.201, 8.724, 17.064], [2.687, 1.527, 14.493], [6.364, 1.475, 13.901], [3.904, 6.748, 15.352], [6.592, 10.139, 12.188], [5.963, 5.932, 14.378], [1.566, 7.617, 15.562], [8.301, 4.124, 11.773], [9.679, 9.429, 14.549], [9.364, 6.058, 20.304], [6.799, 1.688, 16.351], [10.135, 5.004, 14.435], [4.642, 8.939, 15.81], [1.56, 5.394, 15.48], [5.134, 7.477, 18.402], [8.368, 10.246, 17.531], [8.719, 1.677, 13.577], [9.907, 6.942, 15.258], [1.485, 6.098, 11.405], [2.919, 8.384, 17.404]]}, "structure_after_r2SCAN": {"cell_angstrom": [10.5, 10.5, 29.0], "elements": "O O Si O O Si O O O O Si Si O Si O O Si Si Si O Si O O O Si Si O O O O Si Si O O O O Si O O O O O Si O Si Si O Si O O O O Si O O O O O O O O Si O Si Si Si O O Si O O O O O Hf O O O O O O Hf Hf Hf Hf O Hf Hf O O O O O O O Hf O Hf O O O O O O Hf O Hf Hf O O Hf O Hf O O O O O Hf Hf Hf O O Hf O O O Hf O O O Hf Hf O O Hf O O O O Hf Hf O O Ce Ce O Y Ce O O Y Y O O O O Ce Y O O O O O O O", "tags": "1001110011011110011100101001010001101000000101000011000101100111111101012112212121111221111122222121122112221122212211111111222211122122121122221111111111111111111111", "positions_angstrom": [[0.436, 8.277, 10.057], [4.109, 6.675, 7.216], [1.584, 4.051, 7.739], [2.575, 4.19, 17.82], [6.598, 6.058, 10.977], [2.491, 5.122, 10.62], [2.352, 7.379, 5.463], [8.678, 5.124, 7.356], [3.541, 2.073, 9.869], [8.8, 3.447, 9.422], [1.629, 8.667, 6.184], [7.997, 5.702, 11.801], [0.43, 8.15, 12.692], [1.821, 8.847, 9.375], [9.107, 9.808, 11.826], [1.655, 8.47, 7.81], [7.398, 9.168, 8.272], [7.744, 10.41, 11.193], [10.06, 1.811, 13.082], [4.358, 1.887, 12.465], [3.836, 0.393, 6.041], [2.869, 3.189, 7.271], [3.988, 5.822, 10.336], [0.127, 3.354, 7.575], [6.693, 0.03, 16.739], [7.943, 5.652, 5.992], [7.91, 9.407, 5.172], [2.085, 10.459, 9.394], [6.96, 10.434, 7.352], [3.008, 8.192, 10.229], [5.672, 6.67, 7.636], [6.789, 10.482, 5.732], [5.194, 10.15, 5.491], [0.442, 2.879, 13.908], [7.725, 1.501, 10.81], [5.534, 3.272, 6.398], [0.274, 7.266, 11.3], [0.074, 8.82, 5.696], [6.182, 8.06, 8.332], [6.534, 6.389, 6.305], [7.602, 4.289, 5.12], [2.514, 9.981, 5.789], [3.943, 3.288, 6.042], [4.719, 10.254, 9.994], [9.007, 8.393, 5.898], [10.086, 9.539, 13.086], [3.984, 0.674, 7.647], [2.973, 6.073, 6.21], [8.116, 2.613, 7.023], [3.692, 1.853, 5.287], [8.827, 4.162, 15.912], [1.806, 4.506, 9.299], [9.042, 3.619, 7.871], [3.614, 4.779, 5.388], [7.008, 1.477, 5.087], [2.911, 3.91, 11.609], [8.846, 6.849, 5.345], [4.474, 0.294, 14.621], [9.319, 6.503, 11.252], [8.65, 8.45, 7.496], [5.913, 5.393, 8.604], [3.589, 0.595, 9.219], [10.101, 2.3, 11.498], [8.701, 2.794, 10.879], [4.062, 2.805, 11.21], [5.476, 5.168, 10.147], [7.78, 6.02, 13.341], [5.409, 3.673, 10.726], [7.038, 2.917, 5.857], [7.636, 9.552, 9.8], [1.665, 5.462, 6.961], [0.515, 0.417, 13.142], [0.162, 5.862, 23.792], [1.4, 9.217, 19.411], [8.606, 4.141, 19.518], [7.802, 7.603, 21.784], [5.082, 0.608, 21.979], [2.163, 9.616, 15.314], [7.847, 2.351, 23.738], [4.022, 9.389, 20.144], [0.157, 2.362, 23.797], [7.086, 3.446, 16.492], [0.184, 2.558, 17.744], [1.396, 10.023, 17.237], [8.474, 8.35, 16.021], [0.155, 9.364, 23.799], [6.555, 4.102, 23.365], [3.064, 7.703, 19.323], [6.484, 3.507, 14.496], [3.453, 3.184, 14.991], [2.907, 0.525, 18.222], [1.31, 6.521, 19.227], [7.802, 4.1, 21.78], [7.847, 9.348, 23.744], [5.082, 4.107, 21.975], [1.304, 7.613, 23.37], [-0.168, 0.61, 21.981], [1.816, 0.773, 19.916], [2.552, 7.619, 21.783], [-0.134, 4.4, 18.579], [6.58, 1.187, 19.186], [7.802, 0.599, 21.785], [5.082, 7.611, 21.977], [1.262, 2.624, 19.542], [4.753, 0.519, 19.257], [-0.17, 7.612, 21.983], [3.966, 2.358, 22.264], [6.553, 7.603, 23.368], [3.743, 1.973, 20.142], [4.967, 7.58, 12.956], [1.302, 0.612, 23.373], [7.852, 5.847, 23.738], [9.218, 2.357, 22.267], [9.14, 2.343, 20.23], [5.406, 2.356, 23.792], [2.598, 9.364, 23.743], [8.134, 7.338, 17.847], [8.649, 2.446, 17.804], [1.952, 4.612, 19.629], [8.464, 0.687, 19.314], [6.344, 6.394, 17.633], [0.064, 0.676, 18.549], [5.308, 10.06, 17.441], [3.235, 4.73, 16.054], [2.553, 4.11, 21.779], [2.603, 5.862, 23.734], [2.6, 2.366, 23.741], [9.22, 5.856, 22.266], [6.621, 7.171, 15.775], [6.824, 9.656, 15.373], [5.429, 4.878, 16.422], [9.216, 9.359, 22.27], [6.551, 0.602, 23.37], [3.562, 5.819, 20.099], [5.409, 5.856, 23.789], [3.97, 5.859, 22.261], [7.076, 4.581, 18.311], [-0.168, 4.107, 21.981], [9.076, 9.438, 20.129], [1.147, 1.462, 16.32], [1.307, 4.11, 23.368], [3.965, 9.36, 22.268], [5.405, 9.356, 23.796], [2.553, 0.616, 21.786], [4.96, 8.509, 11.205], [9.97, 7.714, 19.225], [-0.091, 8.59, 17.006], [2.442, 1.348, 14.501], [6.118, 1.372, 13.867], [3.68, 6.626, 15.239], [6.498, 10.089, 12.152], [5.757, 5.837, 14.291], [1.325, 7.496, 15.513], [8.23, 4.089, 11.756], [9.46, 9.312, 14.512], [9.089, 5.931, 20.194], [6.51, 1.564, 16.257], [9.918, 4.894, 14.397], [4.376, 8.781, 15.783], [1.352, 5.277, 15.355], [4.83, 7.363, 18.248], [8.078, 10.119, 17.477], [8.543, 1.575, 13.531], [9.664, 6.815, 15.223], [1.42, 6.096, 11.367], [2.606, 8.236, 17.322]]}, "run_times": ["melt and quench of 2 cells with the learned potential PET-MAD, 64 runs (166 atoms): 2,122 to 6,489 s each on 4 vCPUs (AMD EPYC, Intel Xeon).", "r²SCAN relaxation, 128 runs (166 atoms): 437 to 18,633 s each on 16 vCPUs (AMD EPYC, Intel Xeon).", "HSE06 single point, 4 runs (166 atoms): 492 to 839 s each on 16 vCPUs (AMD EPYC)."]}